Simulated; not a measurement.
{"formula": "In3Ga2Bi2", "space_group": "C2/m", "property": "Bader charges", "method": {"name": "r²SCAN+rVV10, with Bader's analysis of the density", "program": "our DFT code", "known_error": "In our tests on over 100 crystals, our DFT code's and VASP's mean charges of an element differed by 0.01 e in the median, and by about 0.3 e at most, in perchlorates, where our DFT code's match a calculation with all the electrons."}, "notes": ["A Bader charge is not an oxidation state: in a salt it's usually smaller, and in an alloy it also counts how the atoms share the space.", "Our own script averages the atoms' charges, and gives any maximum of the density on a bond between two like atoms of a non-metal or metalloid to those atoms.", "Electrons between the atoms, as in an electride, count as an atom's unless the density has a maximum there.", "The values leave out spin–orbit coupling."], "values": {"mean_charges_e": {"In": 0.29, "Ga": -0.05, "Bi": -0.38}, "mean_basin_volumes_Å3": {"In": 26.9, "Ga": 20.8, "Bi": 35.0}}, "structure": {"cell": {"a": 17.826, "b": 4.349, "c": 5.075, "beta": 102.4}, "sites": [["In", "2a", 0, 0, 0], ["In", "4i", 0.3208, 0, 0.8602], ["Ga", "4i", 0.4451, 0, 0.6184], ["Bi", "4i", 0.147, 0, 0.6826]], "relaxed_in": "r²SCAN+rVV10", "starting_structure": "a calculated one from the Alexandria database"}, "ground_state": {"method": "r²SCAN+rVV10", "program": "our DFT code", "energy_above_hull_meV_per_atom": 86, "magnetic_order": "none"}, "run_times": {"this_property": ["Our DFT code, r²SCAN+rVV10 single point with Bader charges (7 atoms, 480 k-points): 14 s on 16 vCPUs (AMD EPYC)."]}}